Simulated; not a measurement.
{"formula": "Rb2AgCdBr5", "space_group": "Cmc2_1", "property": "spin–orbit splittings at the band edges", "method": {"name": "r²SCAN with spin–orbit coupling", "program": "dft", "known_error": "In our tests on 11 semiconductors with no atom heavier than tellurium, r²SCAN's split-off energies were typically 5% under the measured ones (in Carrier and Wei, arXiv:cond-mat/0403409), while its gaps are usually too narrow, and its spin splittings have had only one test against measurement (Sakano et al., arXiv:1205.3005)."}, "notes": ["The bands, and so the gap, were made self-consistent with spin–orbit coupling, with no atom moved.", "The remaining notes are on the crystal's structure and ground state.", "r²SCAN+rVV10 puts Cu's and Ag's filled d levels too high, so such a compound's gap is typically 1 to 2 eV too narrow, and can close."], "structure": {"cell": {"a": 4.322, "b": 19.225, "c": 13.732}, "sites": [["Rb", "4a", 0, 0.1123, 0], ["Rb", "4a", 0, 0.1338, 0.3815], ["Ag", "4a", 0, 0.4578, 0.2496], ["Cd", "4a", 0, 0.2088, 0.6749], ["Br", "4a", 0, 0.0662, 0.6422], ["Br", "4a", 0, 0.2855, 0.04], ["Br", "4a", 0, 0.3073, 0.3128], ["Br", "4a", 0, 0.3487, 0.6892], ["Br", "4a", 0, 0.493, 0.9235]], "relaxed_in": "r²SCAN+rVV10", "starting_structure": "a calculated one from the Alexandria database"}, "values": {"r²SCAN_gap_without_the_coupling_eV": 2.35, "r²SCAN_gap_with_the_coupling_eV": 2.33, "valence_top_at": "Γ", "conduction_bottom_at": "Γ", "valence_spin_splitting_meV": 0, "valence_spin_splitting_coefficient_α_eV_Å": 0.11, "conduction_spin_splitting_meV": 0, "conduction_spin_splitting_coefficient_α_eV_Å": "under 0.05"}, "ground_state": {"method": "r²SCAN+rVV10", "program": "dft", "energy_above_hull_meV_per_atom": 22, "magnetic_order": "none"}, "notes_on_the_results": {"notes": ["Without the coupling, neither edge is a threefold level that lies clear of the other bands, so no split-off energy is given.", "Spins at the valence edge: the band's two branches lie within 1 meV of each other. Near Γ they part by 2αk, with a linear coefficient α of 0.11 eV Å along [1 0 0] and next to nothing across it. The spins keep mostly to one axis, along [0 1 0]. Their component along it makes up 100% of their squared length, with each direction of k weighted by its splitting squared. Rashba's pattern makes up 50% of the spins' squared length, with the same weights.", "Spins at the conduction edge: the band's two branches lie within 1 meV of each other. Near Γ they have no splitting that is linear in k, or one with a coefficient under 0.05 eV Å. The fit gives about 0.036, which is too small to be resolved here."]}, "run_times": {"this_property": ["r²SCAN single point, 2 runs (18 atoms): 40 s (20 k-points) and 1.8 min (80 k-points) on 4 vCPUs (Intel Xeon).", "r²SCAN single point with band energies (18 atoms, 20 k-points, bands at 54 k-points): 30 s on 16 vCPUs (Intel Xeon).", "r²SCAN single point with band energies (18 atoms, 20 k-points, bands at 10 k-points): 40 s on 4 vCPUs (Intel Xeon).", "r²SCAN+SOC single point with band energies (18 atoms, 20 k-points, with a search for the band edges over many further k-points): 5.3 min on 16 vCPUs (Intel Xeon).", "Together these used 1.7 vCPU-hours."]}}